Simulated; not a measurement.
{"formula": "K3AgGe4", "space_group": "Pmmn", "property": "relaxed structure and formation energy", "method": {"name": "r²SCAN", "program": "dft", "known_error": "On alloys and other crystals with few anions or none in our tests, it missed measured formation enthalpies by 0.05 eV per atom and volumes by 1.5% on average. Its competing phases and elements may have used any of our builds. Put on one zero, their energies agreed within 0.13 meV per atom in nine of ten, but about one magnetic run in fifty ended in another state."}, "notes": ["A learned potential took the relaxation's first steps, and DFT finished it. No distortion of lower symmetry was looked for, except any that an order of spins or orbitals brings, so the crystal may be unstable against one.", "The hull is built from a list of measured and predicted phases of these elements, in the same method. Most of those were relaxed by a learned potential and then loosely by DFT, which in a few left the potential's cell as it was.", "In our tests the cohesive energies of 22 transition metals missed by 0.4 eV per atom on average, and a compound carries its elements' errors in proportion.", "A label such as K1 counts that element's sites, in the structure's order.", "The formation energy is relative to bcc K, fcc Ag and diamond Ge.", "Our list of phases has no other structure of this formula, so none was compared.", "In an intermetallic compound, boride, carbide or silicide of a transition metal, the gap in r²SCAN can be too wide as well as too narrow."], "structure": {"origin_choice": 2, "cell": {"a": 6.686, "b": 11.836, "c": 6.186}, "sites": [["K", "2a", 0.25, 0.25, 0.077], ["K", "4e", 0.25, 0.0146, 0.6661], ["Ag", "2b", 0.25, 0.75, 0.8104], ["Ge", "4e", 0.25, 0.6343, 0.1749], ["Ge", "4f", 0.5471, 0.25, 0.5592]], "relaxed_in": "r²SCAN", "before_relaxation": {"source": "a calculated one from the Alexandria database", "space_group": "Pmmn", "origin_choice": 2, "cell": {"a": 6.654, "b": 12.088, "c": 6.255}, "sites": [["K", "2a", 0.25, 0.25, 0.0745], ["K", "4e", 0.25, 0.013, 0.6684], ["Ag", "2b", 0.25, 0.75, 0.8086], ["Ge", "4e", 0.25, 0.6352, 0.1747], ["Ge", "4f", 0.5408, 0.25, 0.56]]}}, "values": {"formation_energy_eV_per_atom": -0.24, "energy_above_hull_meV_per_atom": 0, "cohesive_energy_eV_per_atom": 2.86, "band_gap_eV": 1.08, "gap_is_direct": false, "least_direct_gap_eV": 1.47, "density_g_per_cm3": 3.5, "volume_Å3_per_atom": 30.6, "magnetic_order": "none", "dimensions_of_bonding": 3, "is_polar": false, "nearest_neighbours_Å": {"Ge–Ge": 2.53, "Ag–Ge": 2.64, "K–Ag": 3.26}, "neighbours": {"K1": "2 Ag at 3.42 Å, 8 Ge (2 at 3.58, 2 at 3.77 and 4 at 3.93 Å) and 2 K at 3.77 Å [2 more Ge at 4.59 Å]", "K2": "1 Ag at 3.26 Å, 8 Ge at 3.49 to 3.76 Å and 3 K (1 at 3.77 and 2 at 3.94 Å)", "Ag": "4 Ge (2 at 2.64 and 2 at 2.66 Å) and 4 K (2 at 3.26 and 2 at 3.42 Å)", "Ge1": "3 Ge (2 at 2.53 and 1 at 2.74 Å), 1 Ag at 2.64 Å and 6 K at 3.51 to 3.93 Å [1 more K at 4.59 Å]", "Ge2": "3 Ge (2 at 2.53 and 1 at 2.71 Å), 1 Ag at 2.66 Å and 6 K at 3.49 to 3.77 Å"}, "lowest_mixture_of_other_formulas": [{"formula": "KGe", "space_group": "P-43n", "share_of_atoms": 0.75, "formation_energy_eV_per_atom": -0.29, "structure_is_from": "the Materials Project"}, {"formula": "Ag", "share_of_atoms": 0.125}, {"formula": "Ge", "share_of_atoms": 0.125}], "energy_above_that_mixture_meV_per_atom": -22}, "notes_on_the_results": {"notes": ["No moments survive from a start with parallel spins.", "The band gap is indirect, from the zone-boundary point k = (0.5, 0.5, 0.5) to the zone-boundary point k = (0.5, 0.5, 0). The least direct gap lies at a point near k = (0, 0, 0.04). Here k is in the reciprocal axes of the conventional cell."]}, "run_times": {"relaxation_and_ground_state": ["The learned potential PET-MAD, first guess at the structure, which DFT may not use (16 atoms): 11 s on 4 vCPUs (AMD EPYC).", "r²SCAN single point, 2 runs (16 atoms): 27 s (18 k-points, spin-polarised) and 29 s (72 k-points) on 4 vCPUs (Intel Xeon).", "r²SCAN relaxation (16 atoms, 18 k-points, 5 steps): 24 s on 4 vCPUs (Intel Xeon).", "r²SCAN single point with band energies, 2 runs (16 atoms, 18 k-points): 15 s (bands at 30 k-points) and 26 s (bands at 59 k-points) on 16 vCPUs (Intel Xeon).", "r²SCAN single point with band energies, 2 runs (16 atoms, 18 k-points): 19 s (bands at 8 k-points) and 38 s (bands at 26 k-points) on 4 vCPUs (Intel Xeon).", "Together these used 21 vCPU-minutes."]}}